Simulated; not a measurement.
{"formula": "Ti4NbFe", "space_group": "C2/m", "property": "magnetic ground state among collinear orders", "method": {"name": "r²SCAN", "program": "dft", "known_error": "On metals of V to Ni other than oxides and halides in our tests, it told rightly whether a magnet has a net moment or is an antiferromagnet in 82 of 96, made strong magnets' net moments 14% too large on average, and gave moments to 13 of 22 that have no magnetic order. Its competing phases and elements may have used any of our builds. Put on one zero, their energies agreed within 0.13 meV per atom in nine of ten, but about one magnetic run in fifty ended in another state."}, "notes": ["The moments are spins alone, and a site's is that within a sphere whose radius is about 0.4 of its atom's shortest bond.", "A label such as Ti1 counts that element's sites, in the structure's order.", "The polarisation is averaged over about 0.1 eV.", "Moments that are too large can reverse the polarisation's sign, as they do in iron.", "r²SCAN puts the magnetic metals Cr, Fe and Co too low in energy beside many of their compounds, so one that has been made can seem unstable, most of all where that element is among its competing phases.", "In our tests r²SCAN made most magnetic metals' net moments too large, a few by over half. A weak moment can be several times too large, and even a large one may not be real."], "caution": "Some of these results are doubtful; see the notes after them.", "values": {"magnetic_order": "ferrimagnetic", "kind_of_order_is_decided_in_this_method": true, "net_moment_μB_per_formula_unit": 0.7, "magnetisation_T": 0.086, "site_moments_μB": {"Ti1": 0.28, "Ti2": 0.24, "Nb": 0.09, "Fe": -1.07}, "spin_polarisation_at_fermi_level_percent": 15, "list_of_orders": [{"order": "parallel spins on Fe", "energy_meV_per_magnetic_atom": 0}, {"order": "spins opposed in all of the Fe–Ti2 pairs at 2.66 Å, half of the Ti2–Ti2 pairs at 2.91 Å, half of the Fe–Ti2 pairs at 3.36 Å, none of the Fe–Fe pairs at 4.42 Å, half of the Ti2–Ti2 pairs at 4.44 Å and half of the Fe–Fe pairs at 5.55 Å", "energy_meV_per_magnetic_atom": 6.1}, {"order": "spins opposed in all of the Fe–Ti2 pairs at 2.66 Å, all of the Ti2–Ti2 pairs at 2.91 Å, none of the Fe–Ti2 pairs at 3.36 Å, none of the Fe–Fe pairs at 4.42 Å, none of the Ti2–Ti2 pairs at 4.44 Å and none of the Fe–Fe pairs at 5.55 Å", "energy_meV_per_magnetic_atom": 6.4}]}, "structure": {"cell": {"a": 9.405, "b": 4.426, "c": 5.544, "beta": 124.47}, "sites": [["Ti", "4i", 0.3044, 0, 0.6645], ["Ti", "4i", 0.3487, 0, 0.1945], ["Nb", "2a", 0, 0, 0], ["Fe", "2c", 0, 0, 0.5]], "relaxed_in": "r²SCAN", "starting_structure": "a calculated one from the Alexandria database"}, "ground_state": {"method": "r²SCAN", "program": "dft", "energy_above_hull_meV_per_atom": 81}, "notes_on_the_results": {"notes": ["By their coarse meshes of k-points, the list's energies can be several meV off.", "The largest moments, on Fe, are outweighed by an opposed spin that is spread over the other atoms and between them.", "This is the lowest state found from 12 collinear starts. The list's distances and energies, per Fe, are from rougher runs with fewer k-points, on the structure relaxed from parallel spins. With the two compared states relaxed and with the full k-points, the best other state of short period whose large spins aren't parallel (spins opposed in all of the Fe–Ti2 pairs at 2.66 Å, all of Ti2–Ti2 at 2.91 Å, none of Fe–Ti2 at 3.36 Å, none of Fe–Fe at 4.42 Å, none of Ti2–Ti2 at 4.44 Å and none of Fe–Fe at 5.55 Å) lies 7.0 meV per Fe higher. An order that turns over less often, as with two layers up and two down, or unevenly, as with one spin in four, lies closer to parallel spins, at +4.7 meV per Fe with the full k-points, but isn't counted as the best other state. The list leaves out further states, from +9.8 up."]}}